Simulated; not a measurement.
{"formula": "Mn5W(PO4)6", "space_group": "P1", "property": "band gap and magnetic moments under pressure", "method": {"name": "r²SCAN+U (U = 1.7 eV on Mn and 3 eV on W), from cells of slightly less and more volume with the shape and atoms relaxed, at 0 K", "program": "dft", "known_error": "In our tests of r²SCAN on nine mostly stiff crystals without moments, the gap's dE/d ln V was on average 1.0 eV from the measured one and its dE/dP 7 meV per GPa, though a soft crystal's error per GPa can be many times that, and those tests say nothing of a magnet's slopes."}, "notes": ["The slopes leave out spin–orbit coupling, which can change them.", "The remaining notes are on the crystal's structure and ground state.", "In our tests on oxides of divalent Mn or Ni, the gap in r²SCAN with a U was mostly too narrow, by up to 1.8 eV.", "r²SCAN+U can choose the wrong magnetic order, or give one to a crystal that really has none.", "With a U, an order of the d orbitals can distort a crystal far more than it really does."], "caution": "Some of these results are doubtful; see the notes after them.", "values": {"gap_slope_with_pressure_meV_per_GPa": null, "gap_slope_with_log_volume_eV": null, "least_direct_gap_slope_with_log_volume_eV": -1.13, "log_moment_slope_with_log_volume": 0.09, "hydrostatic_bulk_modulus_GPa": 96.0}, "structure": {"cell": {"a": 8.543, "b": 8.557, "c": 8.663, "alpha": 91.52, "beta": 118.24, "gamma": 119.57}, "sites": [["Mn", "1a", 0, 0, 0], ["Mn", "1a", 0.005, 0.5147, 0.5007], ["Mn", "1a", 0.4213, 0.7986, 0.2083], ["Mn", "1a", 0.7117, 0.6563, 0.3531], ["Mn", "1a", 0.7505, 0.1722, 0.8887], ["W", "1a", 0.4192, 0.2967, 0.7107], ["P", "1a", 0.205, 0.8932, 0.3985], ["P", "1a", 0.2148, 0.4027, 0.3154], ["P", "1a", 0.497, 0.1967, 0.1037], ["P", "1a", 0.5157, 0.7097, 0.9047], ["P", "1a", 0.9128, 0.1213, 0.605], ["P", "1a", 0.92, 0.6056, 0.808], ["O", "1a", 0.0284, 0.7274, 0.4149], ["O", "1a", 0.0479, 0.2379, 0.1273], ["O", "1a", 0.0916, 0.4622, 0.3503], ["O", "1a", 0.0933, 0.9537, 0.247], ["O", "1a", 0.1051, 0.6119, 0.9647], ["O", "1a", 0.1607, 0.1939, 0.6923], ["O", "1a", 0.2667, 0.1373, 0.0258], ["O", "1a", 0.307, 0.3248, 0.4757], ["O", "1a", 0.3074, 0.6765, 0.7559], ["O", "1a", 0.3489, 0.0596, 0.5947], ["O", "1a", 0.3602, 0.8611, 0.3964], ["O", "1a", 0.4094, 0.5591, 0.322], ["O", "1a", 0.5265, 0.5435, 0.8333], ["O", "1a", 0.5334, 0.0442, 0.1399], ["O", "1a", 0.5379, 0.2405, 0.9391], ["O", "1a", 0.5483, 0.6996, 0.0907], ["O", "1a", 0.6579, 0.388, 0.2594], ["O", "1a", 0.7052, 0.9004, 0.9263], ["O", "1a", 0.7084, 0.4028, 0.7622], ["O", "1a", 0.7781, 0.9305, 0.4569], ["O", "1a", 0.8814, 0.112, 0.7639], ["O", "1a", 0.8929, 0.7614, 0.847], ["O", "1a", 0.8946, 0.2739, 0.5323], ["O", "1a", 0.8975, 0.5929, 0.6201]], "relaxed_in": "r²SCAN+U (U = 1.7 eV on Mn and 3 eV on W)", "starting_structure": "a calculated one from the Materials Project"}, "ground_state": {"method": "r²SCAN+U", "program": "dft", "energy_above_hull_meV_per_atom": 54, "band_gap_eV": 0.4, "band_gap_with_spin_orbit_eV": 0.4, "magnetic_order": "ferrimagnetic", "kind_of_order_is_decided_in_this_method": false}, "notes_on_the_results": {"notes": ["With 1% less and more volume (steps of 0.01 in ln V), and the shape and atoms relaxed, in the same magnetic order, the pressure changes by +0.99 and −0.93 GPa, which is a bulk modulus of 96.0 GPa. Each 1% of volume changes a by 0.41%, b by 0.25% and c by 0.28%, and the angles too.", "The r²SCAN+U gap changes by +21 meV when squeezed and by −8 meV when stretched. Those make no single slope. The squeezed side alone gives a dE/d ln V of −2.09 eV and the stretched side −0.76, and neither counts as a result.", "The least direct gap changes by +10 meV when squeezed and by −12 meV when stretched, so its dE/d ln V is −1.13 eV and its dE/dP is 11.8 meV per GPa.", "The integral of the spin density's size, which is 0.64 μB per atom, changes by −0.09% when squeezed and by +0.09% when stretched, so d ln m/d ln V is 0.09. The net moment doesn't change.", "The remaining notes are on the crystal's structure and ground state.", "The crystal's relaxation began in space group R3 with 36 atoms in the primitive cell, and didn't keep that symmetry."]}, "run_times": {"this_property": ["r²SCAN+U relaxation in a fixed cell, 11 runs (72 atoms, 60 k-points, spin-polarised): from 8.2 min (4 steps) to 24 min (10 steps) on 16 vCPUs (AMD EPYC), summing to 3.2 h.", "r²SCAN+U single point, 3 runs (36 atoms, spin-polarised): from 1.8 min (5×5×5 k-mesh) to 2.2 min (108 k-points) on 16 vCPUs (AMD EPYC), summing to 5.8 min.", "r²SCAN+U single point with band energies, 3 runs (36 atoms, spin-polarised): from 2.4 min (108 k-points, bands at 51 k-points) to 2.7 min (108 k-points, bands at 52 k-points) on 16 vCPUs (AMD EPYC), summing to 7.5 min.", "Together these used 54 vCPU-hours."]}}